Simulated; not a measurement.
{"material": "amorphous Si₆₂Al₃₈ oxynitride with 10% N", "nominal_atomic_percent": {"Al": 13.95, "N": 6.33, "O": 56.96, "Si": 22.76}, "how_its_cells_were_made": "The learned potential PET-MAD-S 1.6 cooled 6 melts of about 99 atoms (starting temperature 4000 to 4400 K) at 87 to 97 K/ps, with its pressure corrected to DFT's, to 45% of their starting temperature, and then to 300 K in a few ps. VASP, in r²SCAN+rVV10 without spin, then relaxed each glass's atoms and volume at 0 K. Springs kept the hot anions from pairing. So fast a quench leaves more disorder than a real glass has, and the composition may really crystallise or unmix.", "cells": 6, "density": {"method": "The volume that VASP's r²SCAN+rVV10 gave after the learned potential's quench.", "known_error": "It was 4% from the measured density (root mean square) in 45 oxide glasses and dense films.", "g_per_cm3": 2.69}, "thermal_conductivity": {"method": "Calculated by the harmonic theory of Allen and Feldman, in r²SCAN+rVV10 without spin, by our plane-wave PAW DFT code. That relaxed each cell's atoms again at its volume, to 0.003 eV/Å, and found its force constants by perturbation theory, at 500 eV and Γ. They were interpolated to 4×4×4 wavevectors, with the long-ranged forces of the Born charges. A mode's diffusivity sums its couplings to the others by the heat flux, and we gave that sum's delta function a Gaussian's standard deviation of 1.5 to 1.6 meV, which is four spacings of the lower half of the modes. The modes have Bose–Einstein statistics, and the structure is frozen at every temperature. Anharmonicity, the long free paths of sound waves, any electrons' heat and a film's interfaces are left out.", "known_error": "It usually reads low, and it failed its check on films. For about 55 bulk oxide glasses at room temperature, it gave a median 0.8 of the measured value, and 0.65 to 1.1 for eight in ten. About a quarter of those were measured as diffusivities, which we multiplied by our own heat capacities. For 19 oxide and nitride films the median was 0.8 too, but that range was 0.5 to 1.6, and it predicted the changes between one laboratory's films no better than assuming none. In–Zn and In–Ga–Zn oxides read 0.45 to 0.75, and no oxide of Hf or Zr could be checked. Other temperatures are nearly unchecked, and the cold values can be much lower still, as Si₃N₄'s was at 100 K.", "numerical_tests": "In tests on three to fourteen oxide cells each, other k-points, a higher cutoff or HSE06 moved the value at 300 K by under 2%. Twice the atoms moved Al₂O₃'s by 2%, and SiO₂'s by −1 ± 8%. VASP's force constants, with our own sum, agreed within 3% in two cells.", "at_300_k_w_per_m_k": 1.07, "its_standard_error_over_the_cells": 0.02, "by_cell_at_300_k_w_per_m_k": {"1": 1.09, "2": 1.01, "3": 1.08, "4": 1.06, "5": 1.15, "6": 1.06}, "thermal_diffusivity_at_300_k_mm2_per_s": 0.532, "by_temperature_w_per_m_k": {"100 K": 0.472, "150 K": 0.7, "200 K": 0.864, "250 K": 0.984, "300 K": 1.07, "400 K": 1.19, "500 K": 1.27, "600 K": 1.31}}, "minimum_thermal_conductivity": {"method": "Cahill and Pohl's formula, for comparison, with the speeds of sound from Voigt's averages of VASP's r²SCAN+rVV10 elastic constants. For those a learned potential proposed how the ions follow a strain.", "known_error": "For about 75 oxides and nitrides, the value at 300 K was a median 1.0 times the measured one, and 0.7 to 1.6 for eight in ten. Such cells' Young's moduli average about a fifth under the measured ones, so the speeds are probably a tenth low.", "longitudinal_and_transverse_speeds_km_per_s": [7.02, 4.06], "at_300_k_w_per_m_k": 1.3, "at_high_temperature_w_per_m_k": 1.6}, "thermodynamics": {"method": "Our harmonic sums over the same r²SCAN+rVV10 modes of our DFT code, at constant volume.", "known_error": "They weren't checked against measurements. They leave out anharmonicity, expansion, the glass transition and the configurational entropy.", "heat_capacity_j_per_g_k": {"100 K": 0.241, "150 K": 0.401, "200 K": 0.539, "250 K": 0.655, "300 K": 0.75, "400 K": 0.892, "500 K": 0.985, "600 K": 1.05}, "vibrational_entropy_at_300_k_j_per_k_and_mole_of_atoms": 13.3, "zero_point_energy_mev_per_atom": 100.0}, "vibrations": {"method": "Our sums over the same harmonic r²SCAN+rVV10 modes and Allen–Feldman diffusivities of our DFT code, with the cells pooled. A participation ratio is 1 where all atoms share a mode's energy equally.", "known_error": "They weren't checked against measurements. In four cells of various glasses, VASP's wavenumbers agreed within about 5 cm⁻¹ (root mean square). So small a cell describes the lowest band poorly, and overstates a localised mode's participation ratio.", "columns": ["per cent of the modes", "their mean diffusivity in mm²/s", "per cent of the conductivity at 300 K", "their mean participation ratio at Γ", "per cent of the infrared intensity at Γ, by the Born charges of every cell"], "by_wavenumber_per_cm": {"0 to 100": [3.5, 1.102, 12.0, 0.43, 0.2], "100 to 200": [11.4, 0.737, 24.9, 0.49, 0.9], "200 to 300": [13.6, 0.628, 23.4, 0.48, 2.5], "300 to 400": [13.7, 0.512, 17.3, 0.48, 6.3], "400 to 500": [11.3, 0.389, 9.4, 0.46, 9.1], "500 to 600": [7.9, 0.338, 4.8, 0.38, 6.5], "600 to 700": [7.3, 0.316, 3.4, 0.32, 7.5], "700 to 800": [7.8, 0.238, 2.2, 0.29, 11.2], "800 to 900": [5.8, 0.183, 1.0, 0.17, 12.7], "900 to 1000": [4.4, 0.125, 0.4, 0.1, 10.8], "1000 to 1100": [6.9, 0.19, 0.7, 0.16, 18.7], "1100 to 1200": [5.1, 0.26, 0.5, 0.14, 10.7], "1200 to 1300": [1.3, 0.235, 0.1, 0.06, 2.9]}}, "dielectric_response": {"method": "Perturbation theory in r²SCAN+rVV10 by our DFT code, on a shifted 2×2×2 mesh, with the ions' part from the harmonic modes at Γ. One soft mode can dominate that part in a cell, so these are medians over every cell.", "known_error": "These weren't themselves checked against measurements. In 356 oxide cells both constants were a median 2% above those of a method in VASP, whose static constant erred by about 25% against measured oxides. That one was 1.6 to 1.8 times too high for five of nine films with much La or Zr, and only 0.4 to 0.6 of the four highest measured constants, those of Nb₂O₅, SrTa₂O₆, LaLuO₃ and a bismuth borate.", "electronic_dielectric_constant": 2.57, "static_dielectric_constant": 6.04, "mean_born_charges_e": {"Al": 2.76, "N": -2.02, "O": -1.73, "Si": 3.18}}, "run_times": ["r²SCAN+rVV10 relaxation, perturbation theory with a field and Allen–Feldman sums in our DFT code, 6 runs (98 to 101 atoms): 329 to 391 s each on 16 vCPUs (AMD EPYC)."]}